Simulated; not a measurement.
{"formula": "BaSb2Se4", "space_group": "P2_1/c", "property": "point defect", "of": {"defect": "interstitial H"}, "method": {"name": "r²SCAN+rVV10 supercell at one k-point, searched from several starting structures in PBEsol, corrected for its size, and set against HSE06's band edges", "program": "VASP 6.6.1, with our DFT code for the band edges and the permittivity, and pydefect 0.10.1 for the correction", "known_error": "Hydrogen's levels were 0.07 eV from measured ones on average in eight semiconductors; formation energies were 0.5 eV off for Schottky and Frenkel pairs, nearly all in halides, and a like calculation of neutral oxygen vacancies was 0.8 eV off."}, "notes": ["Charges from +1 to −1 were calculated, in a supercell of 112 atoms whose images lie 12.5 Å apart. There, at one mean-value k-point, away from Γ, VASP relaxed eleven defect structures with PBEsol, and then, with r²SCAN+rVV10, the best at each charge that the defect held. A relaxation stops, often at its first step in the second functional, once it is predicted to gain under 4 meV more in the first or 8 meV in the second, and that gain is counted. One that runs out of steps may have up to 50 meV left. The size correction (after Kumagai and Oba) uses a static permittivity of 17 to 50 by axis.", "H₂ is taken as no richer than at 1000 K and 1 bar, and all else is at 0 K.", "Only its likeliest places were calculated, so a lower one may have been missed. Only the nearest neighbours are listed, so longer bonds may be left out.", "The remaining notes are on the crystal's structure and ground state.", "The gap in r²SCAN+rVV10 is typically 20 to 30% too narrow, by our tests."], "values": {"host_band_gap_eV": 1.64, "stable_charges": [1, -1], "transition_levels": [{"charges": "+1/-1", "above_valence_band_eV": 1.0, "below_conduction_band_eV": 0.65}], "formation_energy_with_fermi_level_at_valence_band_top_eV": {"+1": 0.53, "0": 1.88, "-1": 2.52}, "formation_energy_with_fermi_level_in_mid_gap_eV": 1.35, "growth_for_these_energies": {"favours_the_defect": "most", "chemical_potentials_from_elements_at_0_K_eV": {"H": -0.71}, "in_equilibrium_with": ["H₂ gas at 1000 K and 1 bar"]}, "capture_of_a_carrier": {"charge_before": 0, "captures": "electron", "zero_phonon_line_eV": 1.0, "relaxation_energy_eV": 0.33, "mean_phonon_energy_meV": 49, "huang_rhys_factor": null, "classical_barrier_to_nonradiative_capture_eV": 0.34, "emission_peak_if_radiative_eV": 0.67, "emission_width_at_300_K_eV": 0.35}}, "structure": {"cell": {"a": 8.572, "b": 20.863, "c": 12.495, "beta": 132.21}, "sites": [["Ba", "4e", 0.1572, 0.1913, 0.1053], ["Ba", "4e", 0.3378, 0.7039, 0.8951], ["Sb", "4e", 0.0106, 0.5058, 0.3551], ["Sb", "4e", 0.1611, 0.6224, 0.1422], ["Sb", "4e", 0.3773, 0.1108, 0.882], ["Sb", "4e", 0.3956, 0.0347, 0.5936], ["Se", "4e", 0.0168, 0.0362, 0.6654], ["Se", "4e", 0.1906, 0.6454, 0.3595], ["Se", "4e", 0.2017, 0.2172, 0.8564], ["Se", "4e", 0.2321, 0.1553, 0.5717], ["Se", "4e", 0.2343, 0.5879, 0.6787], ["Se", "4e", 0.3174, 0.7301, 0.1461], ["Se", "4e", 0.3643, 0.0584, 0.0695], ["Se", "4e", 0.3978, 0.0758, 0.3967]], "relaxed_in": "r²SCAN+rVV10", "starting_structure": "a measured one from the Crystallography Open Database"}, "ground_state": {"method": "r²SCAN+rVV10", "program": "our DFT code", "energy_above_hull_meV_per_atom": 0, "magnetic_order": "none"}, "notes_on_the_results": {"notes": ["Aligned by the mean electrostatic potential, HSE06's valence-band top lies 0.21 eV below r²SCAN+rVV10's, and its conduction-band bottom 0.16 eV above r²SCAN+rVV10's, whose gap is 1.27 eV with the supercell's settings. These values leave out spin–orbit coupling, which narrows the ground state's gap by 0.07 eV. Unless it is said below, a deep level stays put while those edges move, so its depth changes by that edge's shift.", "The level (+1/−1) takes more than one electron at once (negative U), and there the charge 0 lies 0.35 eV higher.", "At a charge of +1, it has 1 Se at 1.56 Å. At a charge of −1, it has 1 Sb at 1.73 Å.", "At a charge of 0 the defect can capture an electron from the conduction-band bottom, which frees 1.00 eV. The atoms then move, by 4.2 amu^½ Å in mass-weighted distance, and give 0.33 eV to phonons, so the emission peaks at 0.67 eV. Of that relaxation, 0.08 eV is the correction for the cell's size, mostly for the ions' polarisation beyond it. The motion and its forces are only those within the cell. By the forces that set off that motion, the phonons' mean energy is 49 meV, and so the Huang–Rhys factor is 6.7. That makes the band 0.30 eV wide at half its height in the cold, and 0.35 eV at 300 K. The two states' parabolas cross 0.34 eV up, which is the classical barrier to capture without light. Any error in HSE06's gap passes into these energies. This capture is at the level (0/−1), 0.64 eV above the valence-band top and 1.00 eV below the conduction-band bottom. That isn't among the levels above, since the state at a charge of 0 misses being stable by 0.35 eV where it comes nearest. In that state, with one unpaired electron and 46% of the atoms' spin on one Sb and one Se, it has 1 Sb at 1.72 Å. Stiff modes rule the phonons' mean energy, and far softer ones the atoms' motion, so that Huang–Rhys factor can't be trusted. In our tests in GaN, this method's emission peaks were 0.15 to 0.9 eV too low."]}, "run_times": {"this_property": ["Our DFT code, r²SCAN single point, 2 runs (56 atoms): 21 s (8 k-points) and 43 s (24 k-points) on 16 vCPUs (AMD EPYC).", "Our DFT code, r²SCAN single point with band energies, 6 runs (56 atoms, 8 k-points): from 32 s (bands at 11 k-points) to 1.9 min (bands at 53 k-points) on 16 vCPUs (AMD EPYC), summing to 7.0 min.", "Our DFT code, r²SCAN single point with band energies (56 atoms, 16 k-points, bands at 4 k-points): 3.2 min on 4 vCPUs (Intel Xeon).", "Our DFT code, HSE06 single point with band energies (56 atoms, 4 k-points, bands at 3 k-points): 95 min on 32 vCPUs (Intel Xeon).", "Our DFT code, r²SCAN DFPT Γ-point phonons, permittivity and Born charges with their ground state (56 atoms, 12 k-points, further k-points of its own for the field's response): 17 min on 16 vCPUs (AMD EPYC).", "Our DFT code, r²SCAN DFPT Γ-point phonons with their ground state (56 atoms, 36 k-points): 32 s on one H100 GPU.", "pydefect, finite-size charge corrections, 21 runs: 2 to 7 s each on 4 vCPUs, summing to 67 s.", "Its runs, timed or not, include those on the perfect crystal, and any on an element, but not those behind its hull of competing phases."]}}